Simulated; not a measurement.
{"material": "amorphous SiO₂/largely crystalline HfO₂ with an oxide layer of 75% Al and 25% Po", "family": "dipole layers between amorphous silica and largely crystalline hafnia", "design": {"dopant": "Po", "codopant": "Al", "share": 75}, "added_cations_1e14_per_cm2": {"Al": 5.44, "Po": 1.81}, "method": "Learned potentials made this structure. NEP89 quenched the two films, and PET-MAD relaxed them, and then, with every mass set to 25 u, melted the middle of the stack at 5000 K, held it at 3200 K for 4.5 ps, cooled it to 1400 K in 9 ps and then to 100 K, and relaxed it. r²SCAN at 500 eV (PAW, Γ point, dipole correction) then relaxed it for up to 12 steps, towards 0.12 eV/Å. Atoms tagged 0 stayed where the potentials put them, and those tagged 2 moved as one body. The undoped stacks' and crystalline oxides' values were calculated beforehand in the DFT code, with the same PAW files. A threshold shift is the vacuum step of a blank, which is the same stack with a layer of HfO₂, less this stack's.", "check_against_measurements": "This method missed its check: for six elements, differences between mean shifts were 0.32 V off, where 0.25 was allowed and predicting no change gives 0.44. That supports a large change's direction, and not its size. The other quantities are unchecked. Measured with Al alone, in other stacks: +40 mV for each 10¹⁴/cm² (Suarez-Segovia et al., IEEE Electron Device Letters), and +0.12 V for 0.56 nm of its oxide (Zheng et al., IEEE Transactions on Electron Devices, 2022). No measured shift was compared for Po.", "limits": "There is no silicon channel, gate metal or fixed charge, and the layer was put at the interface by hand. The potentials have no explicit long-range electrostatics. PET-MAD's energies favour large dipoles more than r²SCAN's do, so it probably exaggerates differences between layers. The slab's free faces can set its gap. The melt's height is fixed by an assumed volume for each oxide, which the added thickness mostly repeats.", "note": "This is one small glass. Its step scatters from glass to glass by 0.6 to 1.2 V, depending on the layer, so only the mean of many is a prediction. A state's shares are as the DFT code divides it among the atoms, and another division would give other shares.", "zero_of_the_shifts": "The blank only adds HfO₂ to HfO₂, which should shift nothing, yet its vacuum step lies 0.26 ± 0.05 V from that of the stack with no layer, for an unknown cause. So the zero of these shifts is unsure by about that much, and those from the blank were mostly more negative than the measured ones.", "threshold_shift_of_all_cells_V": {"mean": -0.368, "standard_error": 0.079, "cells": 126, "mean_from_the_stack_with_no_layer": -0.106}, "r2SCAN": {"vacuum_step_hafnia_less_silica_eV": -1.894, "slab_gap_eV": 3.999, "highest_filled_state_shares": {"O": 0.94, "Si": 0.01, "Hf": 0.02, "Al": 0.02, "Po": 0.02}, "lowest_empty_state_shares": {"O": 0.45, "Si": 0.04, "Hf": 0.01, "Al": 0.01, "Po": 0.49}, "threshold_shift_V": 0.118, "largest_force_left_eV_per_angstrom": 0.097, "dopants": {"Al": {"effective_coordination_number": 4.01, "oxygen_bond_angstrom": 1.78, "share_of_its_oxygens_on_Si": 0.71, "share_of_its_oxygens_on_Hf": 0.38}, "Po": {"effective_coordination_number": 3.84, "oxygen_bond_angstrom": 2.081, "share_of_its_oxygens_on_Si": 0.5, "share_of_its_oxygens_on_Hf": 0.38}}, "Si_O_Si_bridges": 37, "oxygens_on_one_Si": 22, "O_O_bonds": 0}, "structure_from_the_learned_potentials": {"cell_angstrom": [10.5, 10.5, 29.0], "elements": "O O Si O Si Si Si O O O O Si O O O O O O O Si O Si O Si O Si Si O O Si O Si O O O O O Si O O Si O Si Si O O Si O O O O Si Si O O O Si O Si O O O O O O O O Si O Si Si O O O O O Hf O O Hf Hf Hf O O Hf O O O O O Hf O O Hf Hf Hf Hf O O O O O Hf O Hf O O O Hf O O O O O O O Hf Hf Hf Hf Hf O Hf Hf O O O O O O Hf O O Hf O O O Hf O O Hf O O O O O Al O O Po O Al O O Al Al O O Al Al Po O O O O", "tags": "101011100100100101101010100100100100001110111010000001001110011101100010112121111111211222211212121111211221211222221111112121111111211112211111111111111111111111111", "positions_angstrom": [[3.472, 1.596, 10.082], [4.858, 1.587, 7.626], [5.111, 7.019, 9.447], [4.294, 5.002, 6.704], [0.217, 3.722, 11.862], [4.048, 1.346, 11.6], [4.092, 7.86, 17.563], [9.667, 4.363, 6.109], [8.791, 8.791, 8.252], [1.659, 4.325, 12.394], [9.619, 6.216, 7.772], [8.195, 3.984, 6.73], [4.576, 6.039, 10.665], [8.882, 0.385, 5.158], [7.023, 5.058, 6.373], [10.009, 4.416, 10.52], [2.601, 3.229, 5.893], [2.929, 0.425, 12.319], [8.252, 2.499, 10.672], [2.325, 1.642, 5.994], [8.173, 4.082, 17.232], [7.65, 1.052, 6.003], [10.498, 9.23, 12.205], [9.894, 7.629, 8.508], [5.436, 0.61, 11.274], [5.708, 5.776, 6.961], [1.197, 8.036, 6.233], [1.723, 7.395, 11.732], [0.794, 8.129, 7.83], [0.125, 5.529, 6.678], [5.925, 8.35, 9.819], [8.999, 10.402, 8.258], [2.305, 1.253, 7.597], [3.416, 6.241, 13.607], [0.942, 1.291, 5.251], [7.701, 0.554, 7.555], [5.988, 5.991, 8.549], [3.509, 1.893, 8.504], [9.026, 0.739, 12.535], [9.644, 6.829, 12.465], [5.94, 7.824, 12.81], [0.524, 9.231, 5.38], [2.478, 0.093, 13.843], [10.044, 10.25, 13.339], [9.719, 3.98, 13.17], [8.339, 3.732, 8.326], [2.187, 5.115, 13.791], [3.242, 3.494, 8.513], [4.696, 9.592, 7.07], [5.389, 7.23, 6.3], [7.774, 2.646, 5.95], [4.857, 0.524, 6.368], [4.173, 8.086, 6.977], [7.394, 4.921, 10.506], [3.883, 7.493, 8.471], [3.593, 0.827, 5.385], [8.532, 3.936, 9.944], [0.873, 0.491, 14.009], [0.156, 7.718, 11.603], [1.544, 5.079, 7.338], [6.196, 0.616, 5.47], [0.273, 2.159, 11.377], [5.428, 4.557, 17.831], [10.138, 7.57, 10.08], [0.556, 6.672, 5.612], [9.324, 0.359, 9.796], [6.602, 6.382, 12.486], [10.387, 0.167, 5.738], [2.803, 8.039, 6.116], [2.924, 4.26, 7.108], [9.351, 1.373, 11.069], [10.269, 0.291, 7.348], [5.003, 2.65, 20.575], [8.415, 0.915, 21.087], [6.066, 4.406, 22.019], [10.048, 2.609, 18.515], [1.791, 6.152, 22.996], [7.469, 6.02, 19.318], [2.331, 2.658, 17.485], [1.437, 6.115, 19.225], [6.443, 9.729, 17.622], [8.747, 3.591, 15.316], [4.562, 2.765, 16.23], [0.629, 8.029, 19.658], [9.476, 0.903, 22.773], [7.504, 2.609, 19.34], [10.017, 9.789, 18.274], [6.064, 0.905, 22.026], [8.262, 2.653, 23.12], [3.12, 7.904, 22.957], [6.954, 6.158, 21.4], [1.576, 0.036, 17.095], [3.971, 6.595, 16.488], [1.791, 9.649, 22.999], [4.042, 7.905, 21.125], [6.954, 2.654, 21.401], [1.487, 2.659, 19.331], [8.26, 6.148, 23.116], [8.476, 7.856, 21.003], [6.707, 9.482, 15.744], [0.553, 0.872, 19.927], [2.63, 9.016, 14.048], [9.478, 4.404, 22.761], [3.077, 0.817, 19.162], [3.51, 0.985, 16.985], [3.116, 0.902, 22.947], [0.039, 2.646, 22.057], [5.027, 9.641, 20.52], [6.954, 9.656, 21.404], [8.456, 4.382, 21.026], [2.538, 6.248, 21.112], [8.26, 9.65, 23.126], [0.038, 6.151, 22.06], [0.038, 9.649, 22.069], [6.064, 7.905, 22.028], [0.751, 4.399, 23.833], [4.062, 4.405, 21.1], [4.047, 0.891, 21.073], [6.46, 2.788, 17.283], [9.076, 4.382, 19.05], [3.34, 4.418, 17.191], [8.142, 8.07, 17.312], [9.476, 7.904, 22.769], [10.135, 0.381, 16.297], [3.118, 4.405, 22.945], [3.053, 7.798, 18.841], [4.204, 9.415, 17.08], [2.548, 9.586, 21.085], [9.424, 9.737, 14.777], [5.004, 6.167, 20.585], [1.516, 9.822, 19.122], [8.206, 0.76, 17.285], [0.751, 0.904, 23.842], [9.008, 0.988, 19.147], [7.593, 9.671, 19.414], [4.554, 8.349, 12.083], [3.082, 4.42, 19.262], [1.79, 2.651, 22.994], [0.75, 7.898, 23.841], [10.082, 2.211, 15.732], [9.158, 7.97, 19.052], [2.836, 4.064, 14.873], [0.546, 4.39, 19.891], [2.55, 2.625, 21.135], [7.08, 2.642, 15.399], [4.318, 2.583, 12.651], [6.381, 6.081, 17.914], [3.313, 1.05, 14.889], [5.319, 4.547, 14.19], [5.748, 4.734, 11.748], [5.577, 7.672, 14.368], [4.276, 3.038, 14.421], [5.507, 1.019, 17.785], [0.955, 5.884, 14.413], [4.968, 6.129, 14.983], [9.903, 5.718, 13.7], [8.778, 5.591, 14.993], [6.512, 6.272, 16.14], [5.814, 9.477, 11.113], [2.981, 7.828, 12.824], [7.744, 7.76, 15.308], [5.614, 7.719, 18.199], [1.765, 5.557, 17.399], [9.911, 6.171, 18.556], [6.95, 8.977, 12.382]]}, "structure_after_r2SCAN": {"cell_angstrom": [10.5, 10.5, 29.0], "elements": "O O Si O Si Si Si O O O O Si O O O O O O O Si O Si O Si O Si Si O O Si O Si O O O O O Si O O Si O Si Si O O Si O O O O Si Si O O O Si O Si O O O O O O O O Si O Si Si O O O O O Hf O O Hf Hf Hf O O Hf O O O O O Hf O O Hf Hf Hf Hf O O O O O Hf O Hf O O O Hf O O O O O O O Hf Hf Hf Hf Hf O Hf Hf O O O O O O Hf O O Hf O O O Hf O O Hf O O O O O Al O O Po O Al O O Al Al O O Al Al Po O O O O", "tags": "101011100100100101101010100100100100001110111010000001001110011101100010112121111111211222211212121111211221211222221111112121111111211112211111111111111111111111111", "positions_angstrom": [[3.418, 1.519, 10.054], [4.858, 1.587, 7.626], [5.062, 6.952, 9.451], [4.294, 5.002, 6.704], [0.054, 3.57, 11.854], [3.88, 1.134, 11.562], [3.806, 7.479, 17.449], [9.667, 4.363, 6.109], [8.791, 8.791, 8.252], [1.498, 4.152, 12.355], [9.619, 6.216, 7.772], [8.195, 3.984, 6.73], [4.432, 5.918, 10.578], [8.882, 0.385, 5.158], [7.023, 5.058, 6.373], [9.844, 4.296, 10.554], [2.601, 3.229, 5.893], [2.726, 0.186, 12.197], [8.122, 2.352, 10.636], [2.325, 1.642, 5.994], [7.905, 3.708, 17.1], [7.65, 1.052, 6.003], [10.313, 9.038, 12.132], [9.894, 7.629, 8.508], [5.292, 0.419, 11.321], [5.708, 5.776, 6.961], [1.197, 8.036, 6.233], [1.539, 7.152, 11.713], [0.794, 8.129, 7.83], [0.125, 5.529, 6.678], [5.911, 8.226, 9.908], [8.999, 10.402, 8.258], [2.305, 1.253, 7.597], [3.252, 5.986, 13.523], [0.942, 1.291, 5.251], [7.701, 0.554, 7.555], [5.988, 5.991, 8.549], [3.509, 1.893, 8.504], [8.832, 0.558, 12.486], [9.476, 6.644, 12.493], [5.702, 7.584, 12.836], [0.524, 9.231, 5.38], [2.248, -0.155, 13.715], [9.826, 10.028, 13.268], [9.557, 3.801, 13.166], [8.339, 3.732, 8.326], [2.016, 4.895, 13.754], [3.242, 3.494, 8.513], [4.696, 9.592, 7.07], [5.389, 7.23, 6.3], [7.774, 2.646, 5.95], [4.857, 0.524, 6.368], [4.173, 8.086, 6.977], [7.172, 4.69, 10.532], [3.883, 7.493, 8.471], [3.593, 0.827, 5.385], [8.386, 3.816, 9.948], [0.659, 0.261, 13.913], [-0.015, 7.512, 11.598], [1.544, 5.079, 7.338], [6.196, 0.616, 5.47], [0.138, 2.014, 11.402], [5.171, 4.168, 17.713], [10.016, 7.418, 10.072], [0.556, 6.672, 5.612], [9.31, 0.27, 9.8], [6.372, 6.148, 12.493], [10.387, 0.167, 5.738], [2.803, 8.039, 6.116], [2.924, 4.26, 7.108], [9.225, 1.25, 11.065], [10.269, 0.291, 7.348], [4.685, 2.212, 20.423], [8.077, 0.493, 20.942], [5.735, 3.97, 21.864], [9.773, 2.172, 18.35], [1.46, 5.716, 22.841], [7.173, 5.613, 19.177], [2.062, 2.274, 17.335], [1.121, 5.698, 19.09], [6.141, 9.358, 17.502], [8.489, 3.318, 15.183], [4.326, 2.415, 16.121], [0.321, 7.629, 19.507], [9.145, 0.467, 22.619], [7.22, 2.206, 19.195], [9.715, 9.4, 18.109], [5.733, 0.469, 21.872], [7.931, 2.217, 22.966], [2.789, 7.468, 22.803], [6.623, 5.722, 21.246], [1.288, -0.313, 16.953], [3.698, 6.213, 16.385], [1.46, 9.213, 22.845], [3.718, 7.472, 20.972], [6.623, 2.218, 21.247], [1.199, 2.233, 19.178], [7.929, 5.712, 22.962], [8.146, 7.433, 20.851], [6.474, 9.152, 15.652], [0.244, 0.443, 19.798], [2.405, 8.777, 13.96], [9.147, 3.968, 22.606], [2.767, 0.414, 19.017], [3.233, 0.62, 16.853], [2.785, 0.465, 22.792], [-0.292, 2.21, 21.903], [4.712, 9.208, 20.35], [6.623, 9.219, 21.25], [8.125, 3.956, 20.879], [2.217, 5.817, 20.965], [7.928, 9.213, 22.972], [-0.293, 5.715, 21.906], [-0.293, 9.213, 21.914], [5.732, 7.469, 21.873], [0.42, 3.963, 23.679], [3.745, 3.969, 20.965], [3.725, 0.456, 20.933], [6.22, 2.384, 17.118], [8.789, 3.956, 18.923], [3.086, 4.038, 17.088], [7.865, 7.654, 17.183], [9.145, 7.468, 22.615], [9.848, 0.094, 16.203], [2.787, 3.969, 22.791], [2.766, 7.401, 18.721], [3.908, 9.03, 16.962], [2.231, 9.161, 20.931], [9.2, 9.456, 14.674], [4.681, 5.733, 20.427], [1.212, 9.413, 18.962], [7.894, 0.43, 17.161], [0.42, 0.468, 23.688], [8.711, 0.573, 19.026], [7.301, 9.266, 19.273], [4.372, 8.151, 12.056], [2.772, 3.99, 19.134], [1.459, 2.214, 22.839], [0.419, 7.462, 23.686], [9.779, 1.914, 15.586], [8.863, 7.562, 18.912], [2.637, 3.805, 14.809], [0.239, 3.954, 19.752], [2.235, 2.19, 20.991], [6.832, 2.344, 15.217], [4.093, 2.363, 12.601], [6.1, 5.69, 17.774], [3.091, 0.77, 14.766], [5.099, 4.258, 14.076], [5.488, 4.557, 11.666], [5.273, 7.398, 14.362], [4.068, 2.755, 14.341], [5.214, 0.643, 17.655], [0.82, 5.697, 14.399], [4.724, 5.806, 14.896], [9.758, 5.526, 13.726], [8.631, 5.376, 15.011], [6.265, 5.894, 16.006], [5.721, 9.306, 11.209], [2.807, 7.587, 12.77], [7.48, 7.401, 15.208], [5.333, 7.327, 18.065], [1.496, 5.173, 17.273], [9.612, 5.752, 18.437], [6.754, 8.74, 12.525]]}, "run_times": ["melt and quench of 2 cells with the learned potential PET-MAD, 64 runs (165 atoms): 3,810 to 7,407 s each on 4 vCPUs (AMD EPYC).", "r²SCAN relaxation, 127 runs (165 atoms): 298 to 1,766 s each on 16 vCPUs (AMD EPYC, Intel Xeon).", "HSE06 single point, 4 runs (165 atoms): 636 to 881 s each on 16 vCPUs (AMD EPYC, Intel Xeon)."]}